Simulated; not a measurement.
{"formula": "FeB", "space_group": "Cmcm", "property": "orbital make-up of the electronic states", "method": {"name": "r²SCAN, with Löwdin's projections of the states", "program": "our DFT code", "known_error": "In our tests on 61 crystals, our DFT code and VASP agreed within 0.05 eV on a centre and 1 point on a share nine times in ten, but another choice of orbitals often changes a share by 10 to 60% of itself, and typically moves a centre by 0.1 eV, or by 0.3 for an early metal's d and 0.7 for a metal's p."}, "notes": ["Our DFT code projects the states on free atoms' orbitals, made orthogonal by Löwdin's method, and our own script averages over energy, so counts and shares are approximate.", "A shell's centre is the mean energy of the middle 80% of its filled states, over all its element's atoms, and its marks are the means around their 10% and 90% points. Its count includes its share of the bonds, so a formally empty shell has one too.", "Energies are from the Fermi level, and states are counted down to −12 eV, or −17 for B 2p. A shell may have gaps between its marks, so its centre is a mean and needn't be a level. Weight in a distant band can pull a mark far out, and the centre too.", "Densities of states are of both spins, and are converged to about 5%, except beside narrow peaks and in dips. Those at the Fermi level are averaged over about 0.1 eV, so beside a steep edge they take in its tail.", "The rest of the states lies in shells that aren't named, such as most elements' outer s, or in no orbital, as between the atoms. Most metals' empty p shells aren't projected on, so their neighbours' counts and shares take in part of that weight.", "The remaining notes are on the crystal's structure and ground state.", "r²SCAN can give a metal moments that are too large, or that the real one lacks, and can choose the wrong order."], "values": {"filled_shells": {"Fe 3d": {"electrons_per_atom": 6.7, "centre_eV": -3.24, "lower_mark_eV": -6.0, "upper_mark_eV": -1.0}, "B 2p": {"electrons_per_atom": 2.7, "centre_eV": -5.87, "lower_mark_eV": -10.4, "upper_mark_eV": -2.4}}, "states_at_the_fermi_level_per_eV_per_atom": 0.46, "mean_states_per_eV_per_atom_in_ranges_from_the_fermi_level": {"−1.5 to 0 eV": 0.39, "−0.3 to 0 eV": 0.46, "0 to 0.3 eV": 0.5, "0 to 1.5 eV": 0.64}, "shares_at_the_fermi_level_percent": {"Fe 3d": 85, "B 2p": 12, "the rest": 3}, "states_at_the_fermi_level_per_eV_per_atom_of_its_element": {"Fe 3d": 0.78, "B 2p": 0.11}}, "structure": {"cell": {"a": 2.905, "b": 7.593, "c": 2.922}, "sites": [["Fe", "4c", 0, 0.1457, 0.25], ["B", "4c", 0, 0.4336, 0.25]], "relaxed_in": "r²SCAN", "starting_structure": "a calculated one from the Materials Project"}, "ground_state": {"method": "r²SCAN", "program": "our DFT code", "energy_above_hull_meV_per_atom": 0, "magnetic_order": "ferromagnetic"}, "notes_on_the_results": {"notes": ["Within 1.5 eV of the Fermi level the density of states, per eV and atom and averaged over about 0.1 eV, is highest (0.80) at +1.45 eV. Within 1.5 eV of the Fermi level it is lowest (0.33) at −1.10 eV."]}, "run_times": {"this_property": ["Our DFT code, r²SCAN single point with density of states (4 atoms, 2,028 k-points, 12,672-point k-mesh for the density of states, spin-polarised): 29 s on 16 vCPUs (Intel Xeon)."]}}